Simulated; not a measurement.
{"fragment": "Al(C2H5)3", "formula": "AlC6H15", "covered_by": "Rh*, 16 in the cell, or 15.8 a nm²", "face": "RhAl(110)", "about": "Part of a network of reactions for the thermal atomic layer deposition of RhAl on itself. The slab was cut from the crystal at rev-vdW-DF2's lattice (a = 2.990 Å), and is 6.4 Å thick, with its lowest 50% of atoms held and Al and Rh outermost. In rev-vdW-DF2 it had the lowest surface energy of 8 endings of 5 low-index faces that aren't polar, each in its smallest cell, at chemical potentials midway between those of the film's equilibria with its two neighbouring solids. In rev-vdW-DF2's tests of this slab with Cl, CO and an adatom, a finer k-mesh than the energies' moved an energy of adsorption by up to 0.04 eV (2.3%), a wider cell (where the site was the same) by 0.009 eV (0.5%), and more held layers by 0.06 eV (3.7%), where the percentages are of those energies' mean size.", "method": "Plane-wave PAW DFT in our DFT code. rev-vdW-DF2 made the structures and vibrations, from starts that learned potentials proposed, and r²SCAN+rVV10, optB88-vdW and RPBE are single points on those structures. optB88-vdW is close kin to rev-vdW-DF2, so their agreement shows little. RPBE has no dispersion, so it binds large fragments too weakly, to the slab and to each other. A star marks what is adsorbed. Energies are electronic, with no zero-point energy unless they say so. PET-MAD ran with D3 dispersion. The slab is Al32Rh32, with its lowest 32 atoms held, in a cell of 1.01 nm² by 27.5 Å, with a dipole correction. Its k-mesh is 2×2 shifted for structures and 3×3 for energies, which are extrapolated from a Gaussian smearing of 0.2 eV. Each energy had a search for lower electronic states. rev-vdW-DF2's also tested for a magnet, and the other methods have spin only where it found one. In a bond or a structure the slab's atoms are marked (s) and the layer's (l), and z is from the slab's highest atom under the layer alone. Atoms count as bonded within 1.22 times the sum of their covalent radii plus 0.1 Å, and hollows of different stacking aren't told apart. Wavenumbers are with the slab held still, so by the reduced mass the stretch of a bond to one of its atoms is too low, by up to about half where that atom is much the lighter. The layer is held still too, so the stretch of a heavy atom's bond to one of its light atoms can be several times too low. The layer serves as the surface. Its atoms stay near their places in the lowest arrangement found in which all touch the slab, and none of the slab's moves by over about 1.8 Å. Each energy is taken against that layer alone. Whatever the equation names is added to the whole layer. Whether such a layer would form, or last at a process's temperature, isn't tested here.", "the_layer_alone_in_rev-vdW-DF2": {"copies_by_their_bonds": {"Rh to 1 Al and 2 Rh": 6, "Rh to 2 Al and 1 Rh": 6, "Rh to 2 Al and 2 Rh": 4}, "contacts_of_bonding_length_between_copies": {"Rh–Rh": 44}}, "known_errors": ["Against 9 binding energies of H, O and small molecules on Ru, Rh and Ir, derived from measurements, the mean absolute error was 0.33 eV (29% of the mean size) in rev-vdW-DF2, 0.49 (43%) in r²SCAN+rVV10, 0.33 (29%) in optB88-vdW and 0.29 (25%) in RPBE. In rev-vdW-DF2, all of them were too strong. RPBE's error is mostly that of NH₃ and two alkanes, which it binds too weakly or not at all. In rev-vdW-DF2, 7 differences between them of over 0.2 eV (0.61 on average) were 25% off, and 100% had the right sign. So rev-vdW-DF2 missed our pass mark (0.2 eV and 25%, with differences under 50% off and 85% right in sign). Trends between faces are barely tested. No measured case had a halogen, a precursor or a large ligand, or was on Mo or a compound.", "In all 26 whole reactions that were checked against tabulated enthalpies (of metal halides, carbonyls and RuO₄), all four methods put the way from the gaseous precursor to the film too far uphill, by a mean 1.6 to 1.9 eV a molecule (47% to 57% of the mean size). Their spread doesn't show this error, and how it's shared among the steps is unknown.", "That check is of clean faces. Among spectators only two values were checked, water's binding among O on Ru and CO's barrier to burning among O on Rh (with 0.44 of a layer, against the measured 0.5), and the mean absolute error was 0.18 eV (20% of the mean size) in rev-vdW-DF2, 0.33 (37%) in r²SCAN+rVV10, 0.18 (21%) in optB88-vdW and 0.27 (30%) in RPBE. These are too few for a pass.", "A lower arrangement may exist. A fragment that is no step's reactant has seldom had such a start.", "Of 161 random states and tops on covered faces, a search twice as long from another seed found one lower by over 0.1 eV for 29 (18%), by 1.12 eV at most, and only a higher one for 25. It found one for 1 of the 2 that had none.", "In 14 random cases with no spin in the narrower cells, VASP's r²SCAN+rVV10 gave the saddles' heights over their two ends within 0.008 eV of this program's on average (1.0% of their mean size), and 0.04 eV at worst."], "search": "The learned potential PET-MAD relaxed 112 starts, and then 96 changes to the lowest. The starts brought the free molecule down onto the layer, and as that could bond its centre to the surface, 72 more were docked. Another learned potential relaxed the lowest again, with more starts. DFT relaxed 5 of the proposed structures.", "reaction": "Al(C2H5)3(g) → Al(C2H5)3*", "its_energy_eV": {"covered": {"rev-vdW-DF2": -3.09, "r²SCAN+rVV10": -3.54, "optB88-vdW": -3.1, "RPBE": -1.2, "range": "2.34 eV, 86% of their mean size (0.45 eV without RPBE)", "signs": "agree"}, "clean": {"rev-vdW-DF2": -1.74, "r²SCAN+rVV10": -1.99, "optB88-vdW": -1.72, "RPBE": -0.16}}, "rise_from_the_clean_face_eV": {"rev-vdW-DF2": -1.35, "r²SCAN+rVV10": -1.55, "optB88-vdW": -1.38, "RPBE": -1.04, "range": "0.51 eV, 38% of their mean size (0.20 eV without RPBE)", "signs": "agree"}, "in_rev-vdW-DF2": {"bonded": "Al to 3 Rh; C to 1 Rh (×2)", "bonded_on_the_clean_face": "Al to 1 Al and 2 Rh; C to 1 Rh", "bonds_to_the_slab_Å": {"Al1–Rh(l)": [2.41, 2.46, 2.51], "C9–Rh(l)": [2.11], "C16–Rh(l)": [2.14]}, "own_bonds_Å": {"Al1–C2": 1.98, "C2–C5": 1.54, "Al1–C9": 2.54, "C9–C12": 1.52, "Al1–C16": 2.42, "C16–C19": 1.53}, "bader_charge_e": 0.9, "bader_charges_e": {"Al1": 2.09, "C2": -0.65, "C5": 0.03, "C9": -0.2, "C12": 0.02, "C16": -0.24, "C19": 0.02}, "work_function_eV": {"the_layer_alone": 5.35, "with_it": 4.41}, "wavenumbers_cm-1": "43 59 65 82 86 105 113 125 145 169 175 205 216 219 237 253 260 304 412 421 591 595 608 623 871 872 899 934 937 940 978 983 990 1150 1153 1162 1183 1208 1235 1342 1352 1361 1376 1390 1392 1402 1415 1416 1421 1439 1450 2780 2790 2826 2828 2877 2900 2904 2910 2911 2931 2947 2966 2971 2979 2994", "structure_Å": "Al1 0.00 0.00 3.95; C2 -1.00 0.45 5.59; H3 -0.52 -0.02 6.47; H4 -1.99 -0.03 5.49; C5 -1.16 1.96 5.80; H6 -1.67 2.43 4.94; H7 -0.19 2.47 5.91; H8 -1.76 2.19 6.70; C9 2.24 1.09 4.43; H10 2.28 2.19 4.51; H11 1.51 0.79 5.22; C12 3.58 0.45 4.79; H13 3.58 -0.64 4.66; H14 4.41 0.85 4.18; H15 3.84 0.66 5.85; C16 0.75 -2.28 4.31; H17 1.18 -1.50 4.99; H18 1.63 -2.94 4.17; C19 -0.37 -3.02 5.03; H20 -0.67 -3.93 4.47; H21 -0.04 -3.35 6.03; H22 -1.28 -2.42 5.16; Rh(l) 1.78 0.83 2.38; Rh(l) 0.36 -1.71 2.28; Rh(l) -0.82 0.91 1.81"}, "doubts": ["Some of these results are doubtful; see the notes after them."], "notes_on_the_results": {"doubts": ["In rev-vdW-DF2 3 of 5 starts of Al(C2H5)3* didn't stay as they were. The lowest of those became Al(C2H5)* + 2 C2H5*, 0.11 eV below the given state, which may be short-lived.", "On PET-MAD 51 of 112 starts of Al(C2H5)3* broke up, so it may split as it lands. Its state is only the lowest that stayed whole."]}, "run_times": ["a search for a fragment's layers with the learned potential PET-MAD (88 atoms): 1,387 s on 16 vCPUs (AMD EPYC).", "anneals by molecular dynamics, and relaxations with a learned potential, and not DFT (80 atoms): 131 s on one shared H100.", "relaxations with a learned potential, and not DFT, 2 runs (80 to 102 atoms): 2 to 50 s each on one shared H100.", "rev-vdW-DF2 relaxation of a slab in our DFT code, 10 runs (80 to 102 atoms): 70 to 321 s each on 16 vCPUs (AMD EPYC).", "rev-vdW-DF2 single point on a slab in our DFT code, with a search for lower electronic states, 4 runs (80 to 102 atoms): 17 to 343 s each on 16 vCPUs (AMD EPYC).", "a search for a fragment's poses with the learned potential PET-MAD (102 atoms): 2,120 s on 16 vCPUs (AMD EPYC).", "r²SCAN+rVV10 single point on a slab in our DFT code, with a search for lower electronic states, 2 runs (80 to 102 atoms): 193 to 242 s each on 16 vCPUs (AMD EPYC, Intel Xeon).", "optB88-vdW single point on a slab in our DFT code, with a search for lower electronic states, 2 runs (80 to 102 atoms): 35 to 192 s each on 16 vCPUs (AMD EPYC, Intel Xeon).", "RPBE single point on a slab in our DFT code, with a search for lower electronic states, 2 runs (80 to 102 atoms): 33 to 52 s each on 16 vCPUs (AMD EPYC).", "rev-vdW-DF2 force constants of an adsorbate by finite differences in our DFT code, 4 runs (102 atoms): 474 to 665 s each on 16 vCPUs (AMD EPYC, Intel Xeon)."]}